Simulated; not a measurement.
{"formula": "BaCoZnP", "space_group": "P4/nmm", "property": "magnetic moments under pressure", "method": {"name": "r²SCAN+rVV10, from cells of slightly less and more volume with the shape and atoms relaxed, at 0 K", "program": "dft", "known_error": "In our tests of r²SCAN on three strongly magnetic metals, the net moment's fall with pressure was within 12% of the measured one in two of them, but three times too small in YFe₂, and in 29 crystals whose d ln m/d ln V was 1 or more, another meta-GGA found no magnetic order in half, and typically differed by a factor of two in the rest."}, "notes": ["The remaining notes are on the crystal's structure and ground state.", "r²SCAN puts the magnetic metals Cr, Fe and Co too low in energy beside many of their compounds, so one that has been made can seem unstable, most of all where that element is among its competing phases.", "r²SCAN+rVV10 can give a metal moments that are too large, or that the real one lacks, and can choose the wrong order."], "caution": "Some of these results are doubtful; see the notes after them.", "structure": {"origin_choice": 2, "cell": {"a": 3.781, "c": 11.997}, "sites": [["Ba", "2c", 0.25, 0.25, 0.2416], ["Co", "2a", 0.75, 0.25, 0], ["Zn", "2b", 0.75, 0.25, 0.5], ["P", "2c", 0.25, 0.25, 0.9061]], "relaxed_in": "r²SCAN+rVV10", "starting_structure": "a calculated one from the Alexandria database"}, "values": {"log_moment_slope_with_log_volume": 2.44, "hydrostatic_bulk_modulus_GPa": 51.9}, "ground_state": {"method": "r²SCAN+rVV10", "program": "dft", "energy_above_hull_meV_per_atom": 142, "magnetic_order": "ferromagnetic", "kind_of_order_is_decided_in_this_method": false}, "notes_on_the_results": {"notes": ["With 2% less and more volume (steps of 0.02 in ln V), and the shape and atoms relaxed, in the same magnetic order, the pressure changes by +1.08 and −1.00 GPa, which is a bulk modulus of 51.9 GPa. Each 1% of volume changes a by 0.31% and c by 0.38%.", "The integral of the spin density's size, which is 0.16 μB per atom, changes by −5.36% when squeezed and by +4.39% when stretched, so d ln m/d ln V is 2.44. The net moment changes by −0.025 and +0.020 μB per formula unit.", "In this method a strain lowers the structure's energy, so it is mechanically unstable, and these results are for it with its symmetry kept.", "The remaining notes are on the crystal's structure and ground state.", "The magnetic order is undecided, since the lowest states are too close to rank with confidence."]}, "run_times": {"this_property": ["r²SCAN+rVV10 relaxation in a fixed cell, 5 runs (8 atoms, 486 k-points, spin-polarised): from 16 s to 40 s (both of those: 2 steps) on 16 vCPUs (Intel Xeon), summing to 2.2 min."]}}